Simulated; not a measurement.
{"subject": "Diffusion of one Sb adatom on Ru(10-10)", "series": ["Adatoms on Ru(10-10), in which the adatom changes", "Sb adatoms on metals' hcp (10-10) faces, in which the substrate's metal changes"], "substrate": "The cell has Ru₆₄ and one adatom, in 10.76 × 8.49 Å at 90°, and is 23.3 Å high. It was cut from the hcp crystal (a = 2.691 Å in PBEsol, and r²SCAN+rVV10's c/a of 1.577), with close-packed rows along x, and its lowest 24 atoms are held. The clean slab was relaxed in each semilocal method, also from one random shake, which found nothing lower by over 0.02 eV. No other reconstruction was tried, whatever the real face does.", "method": {"PBEsol": "Plane-wave PAW in the DFT code, with a cutoff of 420 eV (the middle of a smooth one), 3 × 4 k-points shifted off Γ, Gaussian smearing of 0.15 eV extrapolated to zero, and a dipole correction. Sites and saddles were run without spin, unless a test of each found a lower magnetic state. Each site and saddle is converged to 0.03 eV/Å on DFT's own forces, and each saddle's DFT curvature along its path is negative or nearly zero, unless a doubt says otherwise. Forces had an SCF tolerance of 1e-6 eV an atom, which is looser than the default. Each energy had the default, and the program's search for lower electronic states. In a magnetic slab that search keeps the order of the slab's moments.", "r²SCAN+rVV10": "Converged in the same way at its own lattice constant (+0.2%), with a cutoff of 450 eV. Its points began at PBEsol's, and it had no search of its own for other sites or paths.", "RPBE": "Converged in the same way at its own lattice constant (+1.6%), with a cutoff of 420 eV. Its points began at PBEsol's, and it had no search of its own for other sites or paths.", "search": "The learned potential PET-MAD-S v1.6.0 and then PET-OMAD-S v1.0.0, corrected to this case's 26 PBEsol points, proposed the structures. From 10 unlike places it found 1 site and traced 2 paths between sites, and 1 exchange with one surface atom, of which DFT followed the lowest if it came within about 0.6 eV of the hops. Every energy here is DFT's, but which sites a saddle joins, and the stability of each point in other directions, rest on that corrected potential. An exchange that DFT didn't follow can still end far below the adatom's lowest site.", "left_out": "The energies have no zero-point or thermal part, and no spin–orbit coupling. The cell is neutral, and the surface has no defects but those named."}, "known_errors": ["Against 87 measured barriers on flat faces, mostly of metals, r²SCAN+rVV10's median error is 26% (0.08 eV), more often too high than too low, which misses our mark of 20%. Between cases that share an adatom or a substrate and differ by over 0.1 eV, it has the right order in 169 of 186 pairs, with a mean error of 47% of the mean difference. The measurements have errors too, and those of different laboratories sometimes differ severalfold. On the 67 that all three have, the median errors are 25% in r²SCAN+rVV10, 26% in PBEsol and 19% in RPBE.", "Against 26 measured adsorption energies of metal atoms, nearly all on metals, r²SCAN+rVV10's median error is 26% (0.53 eV; always guessing the measured median gives 15%), and it binds too strongly in 21. That misses our mark of 10%.", "A harder search from other starts, begun on another potential, was made for 24 random cases of this sort. It changed none of 31 barriers by over 0.03 eV, and 2 more had a value in only one of the searches. Rearranged structures are only met by chance, and it met one over 0.1 eV below the usual search's lowest in 1 of those cases. In one its lowest site was 1.6 eV (20%) higher.", "In 15 random cases on flat metals, two more layers with a finer k-mesh and more vacuum changed barriers by a mean of 0.01 eV (2% of their mean size) and at most 0.03 eV, and adsorption energies by a mean of 0.04 eV (1% or less of their mean size) and at most 0.14 eV. In 1 case the larger cell gave no barrier. In one more the two cells' lowest sites were unlike structures, 2.8 eV apart.", "In 11 random cases on flat metals, a wider cell changed barriers by a mean of 0.01 eV (3% of their mean size) and at most 0.07 eV, and adsorption energies by a mean of 0.04 eV (1% of their mean size) and at most 0.11 eV. In one more the two cells' lowest sites were unlike structures, 1.1 eV apart."], "meanings": "An adsorption energy is from the clean slab and the free atom, and is negative where the atom binds. A barrier for hopping is the highest saddle on the lowest route that was found from the adatom's lowest site to a copy of it, less that site's energy. A structure counts as rearranged, and not as a site, if an atom of the slab has left its place, or if the adatom lies over 2 Å below where it would touch the slab from above (by covalent radii).", "doubts": ["Some of these results are doubtful; see the notes after them."], "energies_eV": {"barrier for hopping, in the easiest direction": {"PBEsol": 0.38, "r²SCAN+rVV10": 0.436, "RPBE": 0.366}, "barrier for hopping, in any other direction": {"PBEsol": 1.214, "r²SCAN+rVV10": 1.232, "RPBE": 1.018}, "adsorption energy": {"PBEsol": -5.534, "r²SCAN+rVV10": -5.315, "RPBE": -4.458}}, "agreement_between_methods": ["The barrier for hopping spans 0.070 eV among these 3 methods, or 18% of their mean size.", "The adsorption energy spans 1.076 eV among these 3 methods, or 21% of their mean size.", "They agree on the sign of each energy that more than one of them gives."], "rates_per_second": {"about": "At 25, 100, 250 and 400 °C, for crossing one copy of that saddle from the site that its barrier counts from, by transition-state theory with no tunnelling or recrossing. Every method takes PBEsol's prefactors, which treat the adatom alone, on a held slab, as a quantum harmonic oscillator. The prefactors haven't been checked against measurements, and an error of 0.1 eV in a barrier changes a rate 49-fold at 25 °C and 5.6-fold at 400 °C.", "hopping, in the easiest direction": {"prefactor": "2.0e12, 2.0e12, 2.0e12, 2.0e12 (assumed to be that for hopping in any other direction, so these rates may be tenfold off or more)", "PBEsol": "7.6e5, 1.5e7, 4.4e8, 2.9e9", "r²SCAN+rVV10": "8.6e4, 2.6e6, 1.3e8, 1.1e9", "RPBE": "1.3e6, 2.3e7, 6.0e8, 3.7e9", "fastest_over_slowest": "15, 8.8, 4.7, 3.3"}, "hopping, in any other direction": {"prefactor": "2.0e12, 2.0e12, 2.0e12, 2.0e12 (from vibrations of 1.9, 3.2 and 5.0 THz at the site, and 2.8 and 5.5 THz across the saddle)", "PBEsol": "6.1e-9, 8.1e-5, 4.1e0, 1.6e3", "r²SCAN+rVV10": "3.0e-9, 4.6e-5, 2.7e0, 1.2e3", "RPBE": "1.3e-5, 3.6e-2, 3.2e2, 4.8e4", "fastest_over_slowest": "4.1e3, 7.8e2, 1.2e2, 40"}}, "routes_in_PBEsol": {"barrier for hopping, in the easiest direction": "The route runs along the close-packed rows. On the corrected potential the route has 1 move, of 2.7 Å, and advances by (-2.7, 0.0) Å.", "barrier for hopping, in any other direction": "The route runs across the close-packed rows. On the corrected potential the route has 1 move, of 4.2 Å, and advances by (0.0, 4.2) Å."}, "sites_and_saddles_in_PBEsol": {"lowest site": {"place": "a long bridge, in the trough", "nearest_neighbours_A": "2 Ru at 2.68, 2 Ru at 2.69", "height_over_the_clean_slab's_outermost_atom_A": 1.64, "most_displaced_atom_of_the_slab": "Ru, by 0.04 Å", "adatom's_Bader_charge_e": 0.19, "adatom's_Hirshfeld_moment_muB": 0.0, "change_in_the_work_function_eV": -0.1, "atoms_around_the_adatom_A": "Sb 0.00 0.00 0.00; Ru 0.00 2.15 -1.61; Ru 0.00 -2.15 -1.61; Ru 1.39 0.00 -2.31; Ru -1.39 0.00 -2.31; Ru 2.71 2.14 -1.63; Ru 2.71 -2.14 -1.63; Ru -2.72 -2.14 -1.63; Ru -2.72 2.14 -1.63"}, "saddle of the hop in the easiest direction": {"energy_over_the_lowest_site_eV": 0.38, "place": "a hollow of the trough", "nearest_neighbours_A": "1 Ru at 2.51, 1 Ru at 2.93, 1 Ru at 2.95", "height_over_the_clean_slab's_outermost_atom_A": 1.67, "most_displaced_atom_of_the_slab": "Ru, by 0.18 Å", "adatom's_Bader_charge_e": 0.16, "adatom's_Hirshfeld_moment_muB": 0.0, "change_in_the_work_function_eV": -0.06, "adatom's_rough_share_of_the_motion_along_the_path": 0.96, "atoms_around_the_adatom_A": "Sb 0.00 0.00 0.00; Ru 0.03 0.06 -2.51; Ru -1.31 -2.06 -1.62; Ru 1.36 -2.06 -1.62; Ru -1.31 2.17 -1.62; Ru 1.36 2.18 -1.62; Ru -2.68 0.06 -2.32; Ru 2.74 0.06 -2.32"}, "saddle of the hop in another direction": {"energy_over_the_lowest_site_eV": 1.214, "place": "a short bridge, on a row", "nearest_neighbours_A": "1 Ru at 2.53, 1 Ru at 2.54", "height_over_the_clean_slab's_outermost_atom_A": 2.2, "most_displaced_atom_of_the_slab": "Ru, by 0.06 Å", "adatom's_Bader_charge_e": 0.23, "adatom's_Hirshfeld_moment_muB": 0.0, "change_in_the_work_function_eV": -0.09, "adatom's_rough_share_of_the_motion_along_the_path": 0.96, "atoms_around_the_adatom_A": "Sb 0.00 0.00 0.00; Ru -1.36 -0.01 -2.14; Ru 1.36 -0.01 -2.14; Ru 0.00 2.13 -2.85; Ru 0.00 -2.14 -2.85; Ru 0.00 0.00 -4.38"}}, "clean_surface": {"work_function_eV": {"PBEsol": 4.86, "r²SCAN+rVV10": 4.87, "RPBE": 4.57}, "top_layer's_d_band_centre_from_the_Fermi_level_eV": {"PBEsol": {"Ru": -1.56}}, "largest_Hirshfeld_moment_of_an_atom_muB": {"PBEsol": 0.0, "r²SCAN+rVV10": 0.99, "RPBE": 0.15}}, "free_atom": {"moment_muB": {"PBEsol": 3.0, "r²SCAN+rVV10": 3.0, "RPBE": 3.0}}, "notes_on_the_results": {"doubts": ["For the lowest site and clean slab, the program warned in RPBE that it couldn't confirm the electronic state as the lowest.", "The clean slab is magnetic in r²SCAN+rVV10 (up to 0.99 μB on an atom) and RPBE (up to 0.15 μB on an atom), but not in PBEsol. That magnetism may be an error of the functional, which its values then carry."]}, "run_times": ["r²SCAN+rVV10 relaxation of a bulk metal in the DFT code (2 atoms): 12 s on 8 vCPUs (AMD EPYC).", "r²SCAN+rVV10 relaxation of a clean slab (64 atoms): 2,455 s on 16 vCPUs (AMD EPYC).", "PBEsol relaxation of a bulk metal in the DFT code (2 atoms): 8 s on 8 vCPUs (AMD EPYC).", "PBEsol relaxation of a clean slab, 2 runs (64 atoms): 76 to 280 s each on 16 vCPUs (AMD EPYC).", "search for sites and paths on the learned potential PET-MAD-S v1.6.0 (65 atoms): 163 s on 8 vCPUs (Intel Xeon).", "PBEsol single points that steer the search in the DFT code, 3 runs (65 atoms): 11 to 14 s each on one H100.", "search for sites and paths on the learned potential PET-OMAD-S v1.0.0, corrected to the DFT points so far, 3 runs (65 atoms): 114 to 135 s each on 8 vCPUs (Intel Xeon).", "PBEsol points that settle a minimum, and its search for lower states, in the DFT code, 2 runs (65 atoms): 33 to 67 s each on one H100.", "PBEsol points that settle a saddle, and its search for lower states, in the DFT code, 2 runs (65 atoms): 32 to 43 s each on one H100.", "PBEsol single point of a clean slab, with the search for lower states, in the DFT code (64 atoms): 304 s on 16 vCPUs (AMD EPYC).", "PBEsol states of a free atom in the DFT code (1 atoms): 12 s on 8 vCPUs (AMD EPYC).", "PBEsol single points for the adatom's vibrations in the DFT code, 3 runs (65 atoms): 19 to 20 s each on one H100.", "r²SCAN+rVV10 single point of a clean slab, with the search for lower states, in the DFT code (64 atoms): 448 s on 16 vCPUs (AMD EPYC).", "r²SCAN+rVV10 states of a free atom in the DFT code (1 atoms): 40 s on 8 vCPUs (AMD EPYC).", "r²SCAN+rVV10 points that settle a minimum, and its search for lower states, in the DFT code (65 atoms): 42 s on one H100.", "r²SCAN+rVV10 points that settle a saddle, and its search for lower states, in the DFT code, 2 runs (65 atoms): 58 to 90 s each on one H100.", "RPBE relaxation of a bulk metal in the DFT code (2 atoms): 8 s on 8 vCPUs (AMD EPYC).", "RPBE relaxation of a clean slab, 2 runs (64 atoms): 275 to 700 s each on 16 vCPUs (AMD EPYC).", "RPBE single point of a clean slab, with the search for lower states, in the DFT code (64 atoms): 971 s on 16 vCPUs (AMD EPYC).", "RPBE states of a free atom in the DFT code (1 atoms): 14 s on 8 vCPUs (AMD EPYC).", "RPBE points that settle a minimum, and its search for lower states, in the DFT code (65 atoms): 53 s on one H100.", "RPBE points that settle a saddle, and its search for lower states, in the DFT code, 2 runs (65 atoms): 51 to 63 s each on one H100."]}